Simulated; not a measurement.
{"formula": "LaAuAl2", "space_group": "Cmcm", "property": "plasma frequency and Fermi velocity", "method": {"name": "r²SCAN", "program": "The DFT code and BoltzTraP2 26.3.1", "known_error": "In our tests on 28 metals, its plasma frequencies missed the measured ones by 13% in the median and were mostly too high, most of all in the magnets Fe and FeSn, at 1.7 and 2.6 times the measured."}, "notes": ["BoltzTraP2 interpolated the bands from 548 irreducible k-points. The sums over the Fermi surface are at 300 K, without spin–orbit coupling. The plasma frequency is Drude's, unscreened. All electrons are taken to have one mean free path λ, which isn't calculated. Correlations that make electrons heavier are left out."], "structure": {"cell": {"a": 4.615, "b": 10.687, "c": 6.879}, "sites": [["La", "4c", 0, 0.0821, 0.25], ["Au", "4c", 0, 0.7916, 0.25], ["Al", "8f", 0, 0.3694, 0.0552]], "relaxed_in": "r²SCAN", "starting_structure": "a calculated one from the Alexandria database"}, "values": {"plasma_frequency_eV": 3.2, "rms_fermi_velocity_1e5_m_per_s": 6.23, "resistivity_times_mean_free_path_1e-16_ohm_m2": 32.4, "lowest_plasma_frequency_eV": 3.14, "highest_plasma_frequency_eV": 3.28, "resistivity_times_mean_free_path_along_best_axis_1e-16_ohm_m2": 30.9, "resistivity_times_mean_free_path_along_worst_axis_1e-16_ohm_m2": 33.6}, "ground_state": {"method": "r²SCAN", "program": "dft", "energy_above_hull_meV_per_atom": 87, "magnetic_order": "none"}, "notes_on_the_results": {"notes": ["The plasma frequency is 3.28 eV along a, 3.16 along c and 3.14 along b, with a root mean square of 3.20. On their own k-mesh, these sums have 0.21 states per eV and atom at the Fermi level.", "The resistivity times λ is 30.9 × 10⁻¹⁶ Ω m² along a, 32.9 along c and 33.6 along b, with a harmonic mean of 32.4."]}, "run_times": {"this_property": ["r²SCAN single point with band energies (8 atoms, 300 k-points, bands at 90 k-points): 12 s on 4 vCPUs (AMD EPYC).", "r²SCAN single point with band energies, 4 runs (8 atoms, 300 k-points): from 8 s (bands at 228 k-points) to 12 s (bands at 320 k-points) on 16 vCPUs (AMD EPYC), summing to 44 s.", "BoltzTraP2, band interpolation and Boltzmann transport, 3 runs (8 atoms, 4 bands): from 4 s (90 irreducible k-points) to 8 s (548 irreducible k-points) on 4 vCPUs (AMD EPYC), summing to 17 s.", "Together these used 14 vCPU-minutes."]}}